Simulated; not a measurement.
{"formula": "BaSr(SO3)2", "space_group": "C2/c", "property": "spin–orbit splittings at the band edges", "method": {"name": "r²SCAN with spin–orbit coupling", "program": "dft", "known_error": "In our tests on 11 semiconductors with no atom heavier than tellurium, r²SCAN's split-off energies were typically 5% under the measured ones (in Carrier and Wei, arXiv:cond-mat/0403409), while its gaps are usually too narrow, and its spin splittings have had only one test against measurement (Sakano et al., arXiv:1205.3005)."}, "notes": ["The bands, and so the gap, were made self-consistent with spin–orbit coupling, with no atom moved.", "The crystal has an inversion, which with time reversal keeps every level twofold, so no band's spins are split.", "Coordinates of k are in the reciprocal axes of the conventional cell.", "The remaining notes are on the crystal's structure and ground state.", "The gap in r²SCAN is typically 20 to 30% too narrow, by our tests."], "values": {"r²SCAN_gap_without_the_coupling_eV": 4.92, "r²SCAN_gap_with_the_coupling_eV": 4.92, "valence_top_at": "zone-boundary point k = (0, 1, 0)", "conduction_bottom_at": "zone-boundary point k = (0.5, 0.5, −0.5)", "valence_spin_splitting_meV": 0, "valence_spin_splitting_coefficient_α_eV_Å": 0, "conduction_spin_splitting_meV": 0, "conduction_spin_splitting_coefficient_α_eV_Å": 0}, "structure": {"cell": {"a": 8.63, "b": 10.676, "c": 7.263, "beta": 108.18}, "sites": [["Ba", "4e", 0, 0.1485, 0.25], ["Sr", "4e", 0, 0.5678, 0.25], ["S", "8f", 0.2079, 0.1349, 0.7883], ["O", "8f", 0.1063, 0.3725, 0.1031], ["O", "8f", 0.186, 0.0361, 0.6285], ["O", "8f", 0.1852, 0.2614, 0.685]], "relaxed_in": "r²SCAN", "starting_structure": "a calculated one from the Alexandria database"}, "ground_state": {"method": "r²SCAN", "program": "dft", "energy_above_hull_meV_per_atom": 121, "magnetic_order": "none"}, "notes_on_the_results": {"notes": ["Without the coupling, neither edge is a threefold level that lies clear of the other bands, so no split-off energy is given."]}, "run_times": {"this_property": ["r²SCAN+SOC single point with band energies (20 atoms, 36 k-points, with a search for the band edges over many further k-points): 15 s on 16 vCPUs (AMD EPYC)."]}}